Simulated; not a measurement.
{"formula": "CuInO2", "space_group": "R-3m", "property": "large polarons", "method": {"name": "r²SCAN, by Fröhlich's model and Feynman's solution of it, from the band masses, the Born charges and the vibrations at Γ", "program": "dft", "known_error": "In our tests on six simple semiconductors and halides, the electrons' coupling lay within 20% of the value that follows from measurements in five (listed by Devreese, arXiv:cond-mat/0004497) and was half of it in CuCl (whose measured phonon we took from memory), and holes, edges of d or f bands and compounds of Pb, Bi or Po weren't tested."}, "notes": ["Spin–orbit coupling is left out. Where the edge is made of the p, d or f levels of In, it can change a mass severalfold, and the other values change with the mass.", "Masses are in electron masses, at the polar phonons' energy from each band edge, and α is the Fröhlich coupling. The model leaves out short-range forces, which can trap a carrier whatever its α.", "Here k is in the reciprocal vectors of the cell that is given.", "The remaining notes are on the crystal's structure and ground state.", "r²SCAN binds monovalent Cu in oxides too weakly against divalent Cu and the metal, by about 0.1 eV for each Cu atom in our test against measurement. So it makes Cu₂O unstable against CuO and Cu, though the real one is stable.", "r²SCAN puts Cu's and Ag's filled d levels too high, so such a compound's gap is typically 0.8 to 1.5 eV too narrow, and can close."], "caution": "Some of these results are doubtful; see the notes after them.", "values": {"electron_frohlich_coupling": 0.853, "electron_polaron_binding_meV": 52, "electron_polaron_mass_m_e": 0.59, "hole_frohlich_coupling": 2.38, "hole_polaron_binding_meV": 151, "hole_polaron_mass_m_e": 5.2, "mean_longitudinal_polar_phonon_meV": 60}, "structure": {"cell": {"a": 3.307, "c": 17.317}, "sites": [["Cu", "3a", 0, 0, 0], ["In", "3b", 0, 0, 0.5], ["O", "6c", 0, 0, 0.1056]], "relaxed_in": "r²SCAN", "starting_structure": "a measured one from the Crystallography Open Database"}, "ground_state": {"method": "r²SCAN", "program": "dft", "energy_above_hull_meV_per_atom": 21, "magnetic_order": "none"}, "notes_on_the_results": {"notes": ["ε∞ is 4.99 and ε₀ is 8.22, and 1/ε∞ − 1/ε₀, as a mean over directions, is 0.0785. The longitudinal polar modes that screen most lie between 50 and 86 meV.", "Electrons, at Γ: the conductivity mass is 0.51, and α uses ⟨√m⟩² = 0.51. Summed over the polar modes, α is 0.85, and with a mean phonon of 60 meV the length √(ħ/2mω) is 11.1 Å. The polaron is bound by 52.0 meV, and its mass is 0.59.", "Holes, at a point near k = (0.28, 0.37, 0.87): the conductivity mass is 2.8, and α uses ⟨√m⟩² = 4.0. Summed over the polar modes, α is 2.38, and with a mean phonon of 61 meV the length √(ħ/2mω) is 3.9 Å. The polaron is bound by 151 meV, and its mass is 5.2. With the band's anisotropy, the coupling is taken to add to the polaron's mass as α = 3.02 would in a round band. By direction and band, the masses run from about 1.4 to 22 or more, so one mass stands for them only roughly. So heavy a carrier, with so short a length, may really be a small polaron, which this model doesn't describe.", "With so narrow a calculated gap, ε∞ and a light band's mass can be far off, and the polarons' values with them."]}, "run_times": {"this_property": ["r²SCAN DFPT Γ-point phonons, permittivity and Born charges with their ground state (4 atoms, 500 k-points, 600-point k-mesh for the field's response in a reduced basis): 2.3 min on 16 vCPUs (Intel Xeon).", "r²SCAN single point with band energies, 5 runs (4 atoms, 500 k-points): from 3 s (bands at 6 k-points) to 9 s (bands at 393 k-points) on 4 vCPUs (Intel Xeon), summing to 25 s.", "Together these used 39 vCPU-minutes."]}}